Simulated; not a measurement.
{"formula": "CeS2Cl2", "space_group": "C2/m", "property": "spin–orbit splittings at the band edges", "method": {"name": "r²SCAN with spin–orbit coupling", "program": "dft", "known_error": "In our tests on 11 semiconductors with no atom heavier than tellurium, r²SCAN's split-off energies were typically 5% under the measured ones (in Carrier and Wei, arXiv:cond-mat/0403409), while its gaps are usually too narrow, and its spin splittings have had only one test against measurement (Sakano et al., arXiv:1205.3005)."}, "notes": ["The bands, and so the gap, were made self-consistent with spin–orbit coupling, with no atom moved.", "The crystal has an inversion, which with time reversal keeps every level twofold, so no band's spins are split.", "Coordinates of k are in the reciprocal axes of the conventional cell."], "caution": "The crystal's structure or ground state is in some doubt; see the notes after the results.", "structure": {"cell": {"a": 6.805, "b": 12.858, "c": 6.671, "beta": 112.97}, "sites": [["Ce", "4g", 0, 0.1498, 0], ["S", "4i", 0.1463, 0, 0.3303], ["S", "4i", 0.3237, 0, 0.1447], ["Cl", "8j", 0.271, 0.2974, 0.2502]], "relaxed_in": "r²SCAN+rVV10", "starting_structure": "a calculated one from the Alexandria database"}, "values": {"r²SCAN_gap_without_the_coupling_eV": 0.63, "r²SCAN_gap_with_the_coupling_eV": 0.55, "valence_top_at": "near k = (0.22, 0.09, −0.21)", "conduction_bottom_at": "near k = (0.17, 1, −0.33)", "valence_spin_splitting_meV": 0, "valence_spin_splitting_coefficient_α_eV_Å": 0, "conduction_spin_splitting_meV": 0, "conduction_spin_splitting_coefficient_α_eV_Å": 0}, "ground_state": {"method": "r²SCAN+rVV10", "program": "dft", "energy_above_hull_meV_per_atom": 82, "magnetic_order": "none"}, "notes_on_the_results": {"notes": ["Without the coupling, neither edge is a threefold level that lies clear of the other bands, so no split-off energy is given.", "The remaining notes are on the crystal's structure and ground state.", "At its size, the gap in r²SCAN+rVV10 is typically 20 to 40% too narrow, by our tests, and can be under half the real one."]}, "run_times": {"this_property": ["r²SCAN single point, 2 runs (10 atoms): 8 s (36 k-points) and 24 s (135 k-points) on 4 vCPUs (Intel Xeon).", "r²SCAN single point with band energies (10 atoms, 108 k-points, bands at 152 k-points): 10 s on 16 vCPUs (Intel Xeon).", "r²SCAN single point with band energies (10 atoms, 108 k-points, bands at 37 k-points): 26 s on 4 vCPUs (Intel Xeon).", "r²SCAN+SOC single point with band energies (10 atoms, 4×4×4 k-mesh, with a search for the band edges over many further k-points): 18 s on 16 vCPUs (Intel Xeon).", "Together these used 11 vCPU-minutes."]}}